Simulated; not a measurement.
{"formula": "LiY4AgO8", "space_group": "Cmmm", "property": "refractive index and optical absorption", "method": {"name": "r²SCAN by independent particles, moved to HSE06's gap, without excitons, local fields, phonons or spin–orbit coupling", "program": "dft", "known_error": "In our tests on 54 crystals with direct gaps over 1.2 eV, it missed the refractive index measured below the gap by 3% on average, while Abbe numbers were about a quarter too high, and absorption near the edge was often only half the measured."}, "notes": ["If this gap lies between the filled and the empty d levels of Ag, excitations within that shell can absorb light far below it.", "The onsets share the error of HSE06's gap. In our one test on a compound with trivalent Cu, Ag or Au, the mixed-valent AgO, HSE06's gap was a few tenths of an eV narrower than the measured one, though it often overstates other metals' gaps between d levels.", "Coordinates of k are in the reciprocal axes of the conventional cell.", "The remaining notes are on the crystal's structure and ground state.", "In our tests on oxides and fluorides of Cu or Ag that is beyond divalent, the gap in r²SCAN was typically 45 to 65% narrower than HSE06's, which may itself be too wide."], "values": {"refractive_index_at_long_wavelengths": 2.09, "electronic_permittivity": 4.38, "refractive_index_at_589_nm": 2.17, "refractive_index_at_589_nm_by_polarisation": {"along a": 2.27, "along b": 1.94, "along c": 2.27}, "birefringence_at_long_wavelengths": 0.268, "birefringence_at_589_nm": 0.331, "abbe_number": 18, "onset_of_direct_absorption_at_1_per_μm_eV": 3.34, "onset_above_band_gap_eV": 0.69, "onset_of_direct_absorption_at_10_per_μm_eV": 3.76, "direct_absorption_at_589_nm_per_μm": 0, "efficiency_of_an_ideal_solar_cell_0.5_μm_thick_by_direct_absorption_percent": 2.4}, "structure": {"cell": {"a": 5.505, "b": 11.557, "c": 5.505}, "sites": [["Li", "2a", 0, 0, 0], ["Ag", "2c", 0.5, 0, 0.5], ["Y", "4i", 0, 0.3484, 0], ["Y", "4j", 0, 0.1515, 0.5], ["O", "8m", 0.25, 0.25, 0.2501], ["O", "8o", 0.2475, 0, 0.2475]], "relaxed_in": "r²SCAN", "starting_structure": "a guess, made by putting other elements into a structure that a learned potential had relaxed, and scaling its cell"}, "ground_state": {"method": "r²SCAN", "program": "dft", "energy_above_hull_meV_per_atom": 51, "magnetic_order": "none"}, "notes_on_the_results": {"notes": ["Every transition is moved up by 1.14 eV, which makes the least direct gap 2.78 eV, as in HSE06. The band gap in HSE06 is 2.65 eV, and without phonons nothing is absorbed between the two.", "The transition across r²SCAN's least direct gap, at a point near k = (0.54, 0, 0.49), is forbidden or nearly so: its Kane energy 2|p|²/m is under 0.01 eV. The first transition at that point whose mean Kane energy is 1 eV or more lies 2.46 eV higher.", "Direct absorption that is under 1 per μm, but can still matter in a thick piece, begins at the least direct gap of 2.78 eV.", "Some polarisation reaches 1 per μm at 3.27 eV, and at 3.59 eV all of them do, a spread of 0.31 eV. By axis, it is first reached at 3.27 eV along a, 3.59 eV along b and 3.27 eV along c.", "Up to 10 eV, the mean ε₂, smoothed by 0.1 eV, has peaks of 2.7 at 4.0 eV and 2.8 at 5.3 eV.", "Sunlight (AM1.5G) offers 4.5 mA/cm² above the band gap of 2.65 eV, of which a film 500 nm thick on a mirror, with no reflection at its front, absorbs 1.1 by direct transitions. With only the radiative loss of a perfect absorber with that gap, a film's efficiency would be 2.4%.", "In hindsight, the test on AgO probably shows no error of HSE06's."]}, "run_times": {"this_property": ["HSE06 single point with band energies (14 atoms, 48 k-points, bands at 3 k-points): 28 s on 16 vCPUs (Intel Xeon).", "r²SCAN single point with independent-particle optics (14 atoms, 96 k-points, 48-point k-mesh for the optics, 117 bands, k·p interpolation between the k-points): 81 s on 4 vCPUs (Intel Xeon).", "r²SCAN single point with independent-particle optics (14 atoms, 96 k-points, 1 k-point for the optics, 40 empty bands): 22 s on 4 vCPUs (Intel Xeon).", "Together these used 14 vCPU-minutes."]}}